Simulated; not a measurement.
{"formula": "Cr2Ti3Sb(PO4)6", "space_group": "P1", "property": "electric field gradients and quadrupole couplings", "method": {"name": "r²SCAN+U (U = 1 eV on Cr and 1.4 eV on Ti)", "program": "dft", "known_error": "In our tests on 74 crystals, none a known magnet or with a U, 83 quadrupole couplings lay typically 10% from the measured ones, but small ones can be far off, and in four salts with nearly degenerate d orbitals Fe's Mössbauer splittings were mostly 1.6 to 3 times too large."}, "notes": ["The gradients are for atoms at rest. Vzz is the tensor's principal value of largest size. A coupling is the size of eQVzz/h, for the isotope's tabulated quadrupole moment Q (Stone, IAEA, INDC(NDS)-0833, 2021). A site's number counts its element's sites in the structure's order.", "Spin–orbit coupling is left out, which can move the gradients at and beside Sb. In our tests it moved some heavy elements' by next to nothing, and Bi's in Bi₂Se₃ by over half.", "The gradients are those of the magnetic state, whose order, uneven filling of the orbitals or slight distortion can give a site a gradient or an asymmetry that the structure's symmetry forbids. Where it makes a site's atoms differ, the largest is given. An NQR line leaves out the hyperfine field of that order, which would split it.", "The remaining notes are on the crystal's structure and ground state.", "In our tests on oxides, the gap in r²SCAN with a U missed measured ones by 0.5 eV on average, and was about as often too wide as too narrow.", "r²SCAN+U can choose the wrong magnetic order, or give one to a crystal that really has none.", "With a U, an order of the d orbitals can distort a crystal far more than it really does."], "caution": "Some of these results are doubtful; see the notes after them.", "structure": {"cell": {"a": 8.557, "b": 8.567, "c": 8.599, "alpha": 119.54, "beta": 92.53, "gamma": 116.59}, "sites": [["Cr", "1a", 0, 0, 0], ["Cr", "1a", 0.4804, 0.9609, 0.4875], ["Ti", "1a", 0.1166, 0.2663, 0.847], ["Ti", "1a", 0.3369, 0.6689, 0.6378], ["Ti", "1a", 0.6298, 0.2652, 0.3547], ["Sb", "1a", 0.842, 0.6681, 0.1214], ["P", "1a", 0.0058, 0.7504, 0.5657], ["P", "1a", 0.253, 0.7764, 0.0301], ["P", "1a", 0.4514, 0.497, 0.2413], ["P", "1a", 0.5044, 0.4373, 0.7219], ["P", "1a", 0.7126, 0.1592, 0.9435], ["P", "1a", 0.9499, 0.1873, 0.4413], ["O", "1a", 0.0138, 0.9372, 0.7422], ["O", "1a", 0.1, 0.4161, 0.5151], ["O", "1a", 0.1316, 0.8533, 0.0055], ["O", "1a", 0.1455, 0.5568, 0.9946], ["O", "1a", 0.2009, 0.787, 0.6067], ["O", "1a", 0.2672, 0.3261, 0.0781], ["O", "1a", 0.3525, 0.3333, 0.7838], ["O", "1a", 0.3582, 0.7601, 0.8862], ["O", "1a", 0.4022, 0.9411, 0.2343], ["O", "1a", 0.4159, 0.6582, 0.403], ["O", "1a", 0.4526, 0.5234, 0.6218], ["O", "1a", 0.5092, 0.3827, 0.301], ["O", "1a", 0.5336, 0.2612, 0.5684], ["O", "1a", 0.564, 0.9644, 0.7451], ["O", "1a", 0.6058, 0.6286, 0.1946], ["O", "1a", 0.6616, 0.1613, 0.1132], ["O", "1a", 0.6889, 0.6245, 0.8819], ["O", "1a", 0.7236, 0.3438, 0.9482], ["O", "1a", 0.7551, 0.1537, 0.4155], ["O", "1a", 0.8499, 0.5378, 0.5283], ["O", "1a", 0.8952, 0.1661, 0.9552], ["O", "1a", 0.9533, 0.0413, 0.2469], ["O", "1a", 0.9648, 0.7452, 0.391], ["O", "1a", 0.9759, 0.139, 0.5849]], "relaxed_in": "r²SCAN+U (U = 1 eV on Cr and 1.4 eV on Ti)", "starting_structure": "a calculated one from the Alexandria database"}, "values": {"sites": {"Cr1": {"Vzz_1e21_V_per_m2": -4.78, "asymmetry": 0.26, "isotope": "53Cr", "quadrupole_coupling_size_MHz": 17.3, "highest_NQR_line_MHz": 8.76}, "Cr2": {"Vzz_1e21_V_per_m2": -5.91, "asymmetry": 0.9, "isotope": "53Cr", "quadrupole_coupling_size_MHz": 21.4, "highest_NQR_line_MHz": 12.1}, "Ti1": {"Vzz_1e21_V_per_m2": -7.38, "asymmetry": 0.7, "isotope": "49Ti", "quadrupole_coupling_size_MHz": 44.1, "highest_NQR_line_MHz": 8.96}, "Ti2": {"Vzz_1e21_V_per_m2": -3.96, "asymmetry": 0.39, "isotope": "49Ti", "quadrupole_coupling_size_MHz": 23.7, "highest_NQR_line_MHz": 4.99}, "Ti3": {"Vzz_1e21_V_per_m2": -4.39, "asymmetry": 0.8, "isotope": "49Ti", "quadrupole_coupling_size_MHz": 26.2, "highest_NQR_line_MHz": 5.23}, "Sb": {"Vzz_1e21_V_per_m2": -16.0, "asymmetry": 0.3, "Vzz_axis": "at 54° to its shortest bond (to O)", "isotope": "121Sb", "quadrupole_coupling_size_MHz": 210, "highest_NQR_line_MHz": 61.9}, "P1": {"Vzz_1e21_V_per_m2": -2.01, "asymmetry": 0.65}, "P2": {"Vzz_1e21_V_per_m2": -2.5, "asymmetry": 0.47}, "P3": {"Vzz_1e21_V_per_m2": -1.84, "asymmetry": 0.1}, "P4": {"Vzz_1e21_V_per_m2": -2.67, "asymmetry": 0.65}, "P5": {"Vzz_1e21_V_per_m2": -1.58, "asymmetry": 0.73}, "P6": {"Vzz_1e21_V_per_m2": -2.12, "asymmetry": 0.36}, "O1": {"Vzz_1e21_V_per_m2": 9.42, "asymmetry": 0.62, "isotope": "17O", "quadrupole_coupling_size_MHz": 5.83, "highest_NQR_line_MHz": 1.64}, "O2": {"Vzz_1e21_V_per_m2": 9.69, "asymmetry": 0.23, "isotope": "17O", "quadrupole_coupling_size_MHz": 6.0, "highest_NQR_line_MHz": 1.78}, "O3": {"Vzz_1e21_V_per_m2": 10.5, "asymmetry": 0.13, "isotope": "17O", "quadrupole_coupling_size_MHz": 6.51, "highest_NQR_line_MHz": 1.95}, "O4": {"Vzz_1e21_V_per_m2": 9.27, "asymmetry": 0.07, "isotope": "17O", "quadrupole_coupling_size_MHz": 5.74, "highest_NQR_line_MHz": 1.72}, "O5": {"Vzz_1e21_V_per_m2": 9.33, "asymmetry": 0.28, "isotope": "17O", "quadrupole_coupling_size_MHz": 5.77, "highest_NQR_line_MHz": 1.71}, "O6": {"Vzz_1e21_V_per_m2": 9.39, "asymmetry": 0.39, "isotope": "17O", "quadrupole_coupling_size_MHz": 5.81, "highest_NQR_line_MHz": 1.7}, "O7": {"Vzz_1e21_V_per_m2": 9.52, "asymmetry": 0.14, "isotope": "17O", "quadrupole_coupling_size_MHz": 5.9, "highest_NQR_line_MHz": 1.76}, "O8": {"Vzz_1e21_V_per_m2": 9.53, "asymmetry": 0.12, "isotope": "17O", "quadrupole_coupling_size_MHz": 5.9, "highest_NQR_line_MHz": 1.77}, "O9": {"Vzz_1e21_V_per_m2": 9.41, "asymmetry": 0.85, "isotope": "17O", "quadrupole_coupling_size_MHz": 5.82, "highest_NQR_line_MHz": 1.58}, "O10": {"Vzz_1e21_V_per_m2": 9.74, "asymmetry": 0.79, "isotope": "17O", "quadrupole_coupling_size_MHz": 6.03, "highest_NQR_line_MHz": 1.65}, "O11": {"Vzz_1e21_V_per_m2": 9.17, "asymmetry": 0.11, "isotope": "17O", "quadrupole_coupling_size_MHz": 5.67, "highest_NQR_line_MHz": 1.7}, "O12": {"Vzz_1e21_V_per_m2": 9.98, "asymmetry": 0.13, "isotope": "17O", "quadrupole_coupling_size_MHz": 6.18, "highest_NQR_line_MHz": 1.85}, "O13": {"Vzz_1e21_V_per_m2": 9.14, "asymmetry": 0.88, "isotope": "17O", "quadrupole_coupling_size_MHz": 5.66, "highest_NQR_line_MHz": 1.53}, "O14": {"Vzz_1e21_V_per_m2": 9.55, "asymmetry": 0.65, "isotope": "17O", "quadrupole_coupling_size_MHz": 5.91, "highest_NQR_line_MHz": 1.66}, "O15": {"Vzz_1e21_V_per_m2": 12.0, "asymmetry": 0.29, "isotope": "17O", "quadrupole_coupling_size_MHz": 7.41, "highest_NQR_line_MHz": 2.19}, "O16": {"Vzz_1e21_V_per_m2": 10.4, "asymmetry": 0.25, "isotope": "17O", "quadrupole_coupling_size_MHz": 6.45, "highest_NQR_line_MHz": 1.91}, "O17": {"Vzz_1e21_V_per_m2": 9.49, "asymmetry": 0.44, "isotope": "17O", "quadrupole_coupling_size_MHz": 5.88, "highest_NQR_line_MHz": 1.7}, "O18": {"Vzz_1e21_V_per_m2": 10.3, "asymmetry": 0.22, "isotope": "17O", "quadrupole_coupling_size_MHz": 6.35, "highest_NQR_line_MHz": 1.89}, "O19": {"Vzz_1e21_V_per_m2": 9.07, "asymmetry": 0.49, "isotope": "17O", "quadrupole_coupling_size_MHz": 5.61, "highest_NQR_line_MHz": 1.61}, "O20": {"Vzz_1e21_V_per_m2": 10.2, "asymmetry": 0.26, "isotope": "17O", "quadrupole_coupling_size_MHz": 6.32, "highest_NQR_line_MHz": 1.87}, "O21": {"Vzz_1e21_V_per_m2": 9.28, "asymmetry": 0.59, "isotope": "17O", "quadrupole_coupling_size_MHz": 5.74, "highest_NQR_line_MHz": 1.63}, "O22": {"Vzz_1e21_V_per_m2": 9.43, "asymmetry": 0.49, "isotope": "17O", "quadrupole_coupling_size_MHz": 5.84, "highest_NQR_line_MHz": 1.68}, "O23": {"Vzz_1e21_V_per_m2": 10.2, "asymmetry": 0.06, "isotope": "17O", "quadrupole_coupling_size_MHz": 6.32, "highest_NQR_line_MHz": 1.89}, "O24": {"Vzz_1e21_V_per_m2": 9.31, "asymmetry": 0.09, "isotope": "17O", "quadrupole_coupling_size_MHz": 5.77, "highest_NQR_line_MHz": 1.73}}}, "ground_state": {"method": "r²SCAN+U", "program": "dft", "energy_above_hull_meV_per_atom": 91, "magnetic_order": "ferrimagnetic", "kind_of_order_is_decided_in_this_method": false}, "notes_on_the_results": {"notes": ["By Löwdin's projections, Sb's p orbital along the axis of Vzz holds 0.61 electrons, and the two across it 0.48 each on average. These counts move charge from anions to cations, so they compare only between sites with like neighbours, and to about 0.03 electron. In our tests an imbalance of under 0.2 electron followed the gradient poorly.", "Where the asymmetry is near 1, Vzz's sign and axis say little.", "The remaining notes are on the crystal's structure and ground state.", "The crystal's relaxation moved far from the starting structure.", "The crystal's relaxation began in space group R3 with 36 atoms in the primitive cell, and didn't keep that symmetry.", "The magnetic order is undecided, since the lowest states are too close to rank with confidence.", "The electrons with a U may settle in several states, and this is the lowest that a search found in this cell."]}, "run_times": {"this_property": ["r²SCAN+U single point with electric field gradients (36 atoms, 144 k-points, spin-polarised): 5.2 min on 16 vCPUs (AMD EPYC).", "r²SCAN+U single point (36 atoms, 144 k-points, spin-polarised): 5.1 min on 16 vCPUs (AMD EPYC).", "Together these used 2.7 vCPU-hours."]}}